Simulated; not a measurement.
{"material": "amorphous SiO₂/largely crystalline HfO₂ with an oxide layer of 75% Sr and 25% Pr", "family": "dipole layers between amorphous silica and largely crystalline hafnia", "design": {"dopant": "Sr", "codopant": "Pr", "share": 25}, "added_cations_1e14_per_cm2": {"Pr": 1.81, "Sr": 5.44}, "method": "Learned potentials made this structure. NEP89 quenched the two films, and PET-MAD relaxed them, and then, with every mass set to 25 u, melted the middle of the stack at 5000 K, held it at 3200 K for 4.5 ps, cooled it to 1400 K in 9 ps and then to 100 K, and relaxed it. r²SCAN in our DFT code at 500 eV (PAW, Γ point, dipole correction) then relaxed it for up to 12 steps, towards 0.12 eV/Å. Atoms tagged 0 stayed where the potentials put them, and those tagged 2 moved as one body. The undoped stacks' and crystalline oxides' values were calculated beforehand in our DFT code, with the same PAW files. A threshold shift is the vacuum step of a blank, which is the same stack with a layer of HfO₂, less this stack's. The learned potential is poor for open 4f shells, so it melted La in place of Pr, and only the DFT relaxation tells the two apart. There Pr is trivalent, with its 4f electrons held in the core, so their levels are left out of the gap.", "check_against_measurements": "This method missed its check: for six elements, differences between mean shifts were 0.32 V off, where 0.25 was allowed and predicting no change gives 0.44. That supports a large change's direction, and not its size. The other quantities are unchecked. No measured shift was compared for Pr. Measured with Sr alone, in other stacks: the most negative of five caps of unknown dose (Kirsch et al., Applied Physics Letters, 2008), whose shifts were 0.25 to 0.6 V in size (Sivasubramani et al., VLSI Symposium 2007).", "limits": "There is no silicon channel, gate metal or fixed charge, and the layer was put at the interface by hand. The potentials have no explicit long-range electrostatics. PET-MAD's energies favour large dipoles more than r²SCAN's do, so it probably exaggerates differences between layers. The slab's free faces can set its gap. The melt's height is fixed by an assumed volume for each oxide, which the added thickness mostly repeats.", "note": "This is one small glass. Its step scatters from glass to glass by 0.6 to 1.2 V, depending on the layer, so only the mean of many is a prediction. A state's shares are as our DFT code divides it among the atoms, and another division would give other shares.", "caution": "Some of these results are doubtful; see the notes after them.", "zero_of_the_shifts": "The blank only adds HfO₂ to HfO₂, which should shift nothing, yet its vacuum step lies 0.26 ± 0.05 V from that of the stack with no layer, for an unknown cause. So the zero of these shifts is unsure by about that much, and those from the blank were mostly more negative than the measured ones.", "threshold_shift_of_all_cells_V": {"mean": -0.888, "standard_error": 0.077, "cells": 127, "mean_from_the_stack_with_no_layer": -0.621}, "r2SCAN": {"vacuum_step_hafnia_less_silica_eV": -0.735, "slab_gap_eV": 4.152, "highest_filled_state_shares": {"O": 0.94, "Si": 0.01, "Hf": 0.04, "Sr": 0.02, "Pr": 0.0}, "lowest_empty_state_shares": {"O": 0.63, "Si": 0.17, "Hf": 0.03, "Sr": 0.13, "Pr": 0.04}, "threshold_shift_V": -0.012, "largest_force_left_eV_per_angstrom": 0.17, "dopants": {"Pr": {"effective_coordination_number": 6.14, "oxygen_bond_angstrom": 2.467, "share_of_its_oxygens_on_Si": 0.23, "share_of_its_oxygens_on_Hf": 0.85}, "Sr": {"effective_coordination_number": 5.16, "oxygen_bond_angstrom": 2.529, "share_of_its_oxygens_on_Si": 0.52, "share_of_its_oxygens_on_Hf": 0.52}}, "Si_O_Si_bridges": 43, "oxygens_on_one_Si": 10, "O_O_bonds": 0}, "structure_from_the_learned_potentials": {"cell_angstrom": [10.5, 10.5, 29.0], "elements": "O Si Si O Si Si O O O O O O O O Si Si O Si O O Si O Si O O O O O O O O O Si Si Si Si O Si O O O O O O O O O Si Si Si O O Si O Si Si Si O O Si O Si O O O O O O O O Si O O O O Hf O Hf Hf O O Hf O O Hf O O O O O O O O O Hf O O O O Hf Hf O Hf Hf Hf O O Hf O Hf O O Hf Hf Hf O Hf O Hf Hf O Hf O O O O O O O O O O O O Hf O O Hf O O Hf Hf O O O O Sr O Sr O Sr Sr Pr O Sr Pr O O O Sr O", "tags": "00111101010010011110101010000111100000111001111110000100010111100000100121211221211121122222111212121221122221222221121211111112212111122221121211111111111111111", "positions_angstrom": [[3.792, 8.636, 7.593], [7.759, 6.128, 5.86], [9.761, 1.123, 9.414], [5.139, 0.114, 12.198], [10.395, 8.764, 8.803], [0.763, 9.703, 11.372], [2.529, 9.743, 5.664], [9.973, 5.626, 13.069], [0.84, 8.974, 7.468], [9.573, 7.377, 8.869], [9.82, 1.981, 7.996], [0.315, 0.647, 5.976], [0.841, 8.663, 10.12], [5.934, 2.507, 5.57], [5.158, 8.145, 8.335], [4.97, 10.156, 10.618], [8.879, 2.167, 10.312], [3.169, 1.272, 8.986], [2.71, 2.67, 9.689], [5.305, 6.587, 7.952], [10.112, 9.523, 14.015], [7.894, 6.068, 7.472], [10.067, 4.463, 14.144], [7.062, 10.428, 5.524], [6.581, 3.081, 9.526], [6.581, 5.103, 5.412], [7.075, 1.338, 7.722], [5.059, 8.904, 5.287], [7.426, 7.683, 5.451], [5.11, 8.637, 9.925], [10.0, 9.25, 12.353], [6.239, 0.489, 10.029], [7.956, 3.53, 10.275], [0.003, 4.905, 5.999], [1.467, 10.311, 6.749], [2.9, 5.617, 5.793], [6.392, 8.9, 7.592], [5.436, 4.038, 5.878], [2.473, 4.392, 11.758], [0.837, 3.434, 14.056], [0.508, 0.334, 14.292], [0.161, 3.307, 5.846], [8.515, 2.015, 5.673], [4.525, 2.714, 11.485], [9.406, 10.081, 8.937], [0.43, 0.711, 10.571], [4.168, 4.91, 9.77], [7.205, 3.762, 13.329], [6.099, 1.651, 8.924], [7.073, 1.446, 6.104], [10.377, 5.223, 7.598], [4.625, 1.343, 8.302], [3.629, 8.592, 5.958], [8.711, 4.82, 9.607], [6.535, 8.962, 5.953], [9.963, 1.967, 6.376], [4.356, 5.309, 8.217], [6.601, 5.073, 14.009], [9.2, 5.596, 5.278], [3.474, 3.76, 10.717], [3.48, 0.173, 10.149], [4.923, 1.717, 12.756], [8.572, 9.747, 14.532], [1.372, 5.433, 5.325], [4.016, 4.548, 5.206], [2.956, 5.472, 7.419], [5.168, 4.098, 7.493], [2.117, 0.875, 7.823], [6.316, 2.352, 13.403], [3.246, 7.139, 5.386], [9.157, 5.873, 8.451], [7.577, 3.99, 11.762], [4.234, 7.425, 23.794], [4.645, 0.879, 16.618], [0.736, 10.24, 23.749], [6.221, 10.346, 19.736], [6.119, 3.852, 17.913], [0.736, 3.62, 22.259], [4.236, 8.871, 22.272], [0.789, 3.801, 20.147], [5.988, 5.035, 21.777], [2.262, 5.352, 19.616], [7.729, 8.917, 20.159], [2.502, 5.91, 15.158], [4.235, 3.619, 22.261], [7.726, 6.249, 19.802], [10.363, 5.055, 15.638], [5.988, 10.285, 21.787], [0.735, 4.985, 23.734], [7.733, 10.239, 23.748], [7.738, 4.986, 23.734], [2.486, 5.034, 21.778], [5.622, 6.666, 18.375], [8.692, 3.49, 14.072], [2.295, 10.372, 19.573], [7.733, 2.181, 23.79], [1.257, 2.205, 16.522], [7.733, 7.426, 23.792], [4.238, 9.417, 19.956], [5.985, 6.281, 23.364], [7.677, 7.552, 18.139], [4.234, 2.179, 23.792], [0.736, 8.873, 22.274], [0.9, 2.618, 18.422], [7.598, 2.436, 18.411], [2.486, 2.505, 21.977], [9.486, 7.758, 21.982], [7.736, 8.872, 22.273], [9.484, 10.285, 21.792], [6.028, 5.063, 19.585], [5.985, 7.758, 21.981], [2.485, 10.286, 21.789], [9.485, 6.28, 23.364], [9.484, 1.038, 23.373], [2.485, 6.281, 23.364], [0.822, 9.078, 20.204], [9.415, 5.114, 19.525], [0.736, 2.182, 23.788], [9.531, 9.891, 19.623], [5.985, 1.034, 23.371], [0.517, 6.337, 19.599], [1.953, 4.12, 15.762], [7.202, 7.581, 16.2], [0.416, 0.804, 19.112], [2.823, 1.786, 18.895], [9.455, 3.309, 18.217], [7.667, 3.763, 20.121], [9.484, 2.506, 21.978], [4.24, 10.237, 23.746], [3.719, 1.607, 13.785], [4.236, 4.985, 23.734], [6.185, 9.255, 18.068], [1.671, 4.515, 17.809], [7.584, 1.344, 16.775], [4.22, 8.281, 17.987], [9.486, 5.034, 21.776], [5.984, 2.506, 21.978], [7.734, 3.62, 22.259], [2.486, 7.76, 21.982], [4.145, 4.325, 19.965], [4.408, 2.415, 17.719], [2.485, 1.036, 23.372], [5.706, 1.644, 19.141], [0.736, 7.426, 23.793], [2.928, 6.799, 18.415], [9.338, 8.808, 17.975], [5.099, 5.793, 15.842], [4.424, 8.446, 16.06], [1.684, 6.586, 12.935], [8.08, 0.853, 19.566], [9.562, 1.704, 15.521], [2.724, 10.465, 15.385], [6.474, 9.98, 15.82], [2.039, 9.747, 12.285], [1.713, 1.902, 12.449], [0.611, 7.078, 17.046], [3.836, 3.69, 16.281], [9.134, 6.134, 17.768], [2.485, 9.448, 17.856], [8.321, 7.066, 14.166], [0.205, 8.168, 14.743]]}, "structure_after_r2SCAN": {"cell_angstrom": [10.5, 10.5, 29.0], "elements": "O Si Si O Si Si O O O O O O O O Si Si O Si O O Si O Si O O O O O O O O O Si Si Si Si O Si O O O O O O O O O Si Si Si O O Si O Si Si Si O O Si O Si O O O O O O O O Si O O O O Hf O Hf Hf O O Hf O O Hf O O O O O O O O O Hf O O O O Hf Hf O Hf Hf Hf O O Hf O Hf O O Hf Hf Hf O Hf O Hf Hf O Hf O O O O O O O O O O O O Hf O O Hf O O Hf Hf O O O O Sr O Sr O Sr Sr Pr O Sr Pr O O O Sr O", "tags": "00111101010010011110101010000111100000111001111110000100010111100000100121211221211121122222111212121221122221222221121211111112212111122221121211111111111111111", "positions_angstrom": [[3.792, 8.636, 7.593], [7.759, 6.128, 5.86], [9.734, 1.1, 9.386], [5.019, 0.176, 12.198], [10.386, 8.758, 8.782], [0.654, 9.685, 11.326], [2.529, 9.743, 5.664], [9.332, 6.049, 12.961], [0.84, 8.974, 7.468], [9.563, 7.374, 8.874], [9.82, 1.981, 7.996], [0.315, 0.647, 5.976], [0.862, 8.667, 10.066], [5.934, 2.507, 5.57], [5.158, 8.145, 8.335], [4.915, 10.19, 10.614], [8.875, 2.155, 10.295], [3.156, 1.304, 8.969], [2.639, 2.724, 9.561], [5.305, 6.587, 7.952], [9.608, 9.695, 13.658], [7.894, 6.068, 7.472], [9.467, 4.892, 14.043], [7.062, 10.428, 5.524], [6.583, 3.092, 9.463], [6.581, 5.103, 5.412], [7.075, 1.338, 7.722], [5.059, 8.904, 5.287], [7.426, 7.683, 5.451], [5.089, 8.664, 9.928], [9.734, 9.216, 12.044], [6.209, 0.508, 10.051], [7.936, 3.515, 10.243], [0.003, 4.905, 5.999], [1.467, 10.311, 6.749], [2.9, 5.617, 5.793], [6.392, 8.9, 7.592], [5.436, 4.038, 5.878], [2.264, 4.435, 11.579], [0.129, 3.792, 13.703], [-0.101, 0.613, 13.692], [0.161, 3.307, 5.846], [8.515, 2.015, 5.673], [4.447, 2.794, 11.318], [9.378, 10.065, 8.899], [0.427, 0.69, 10.504], [4.133, 4.966, 9.761], [6.732, 3.966, 13.16], [6.091, 1.649, 8.92], [7.073, 1.446, 6.104], [10.377, 5.223, 7.598], [4.625, 1.343, 8.302], [3.629, 8.592, 5.958], [8.712, 4.816, 9.611], [6.535, 8.962, 5.953], [9.963, 1.967, 6.376], [4.356, 5.309, 8.217], [5.919, 5.312, 13.392], [9.2, 5.596, 5.278], [3.348, 3.813, 10.622], [3.426, 0.207, 10.145], [4.614, 1.809, 12.631], [8.025, 9.858, 14.016], [1.372, 5.433, 5.325], [4.016, 4.548, 5.206], [2.956, 5.472, 7.419], [5.168, 4.098, 7.493], [2.117, 0.875, 7.823], [5.937, 2.506, 13.379], [3.246, 7.139, 5.386], [9.157, 5.873, 8.451], [7.506, 3.893, 11.728], [3.484, 7.507, 23.302], [3.928, 0.876, 16.183], [-0.013, 10.321, 23.257], [5.477, 10.448, 19.249], [5.413, 3.942, 17.419], [-0.014, 3.702, 21.767], [3.487, 8.953, 21.78], [0.041, 3.884, 19.656], [5.238, 5.116, 21.286], [1.576, 5.423, 19.168], [6.977, 9.017, 19.67], [2.163, 5.948, 14.647], [3.486, 3.701, 21.769], [6.974, 6.341, 19.341], [10.038, 5.434, 15.464], [5.238, 10.366, 21.296], [-0.015, 5.067, 23.242], [6.984, 10.321, 23.256], [6.988, 5.068, 23.242], [1.736, 5.115, 21.286], [4.908, 6.746, 17.861], [8.037, 4.017, 14.21], [1.547, 10.411, 19.064], [6.984, 2.263, 23.298], [0.552, 2.37, 16.02], [6.984, 7.508, 23.301], [3.494, 9.502, 19.441], [5.235, 6.363, 22.872], [6.94, 7.64, 17.668], [3.484, 2.261, 23.3], [-0.014, 8.955, 21.782], [0.196, 2.7, 17.929], [6.885, 2.535, 17.907], [1.737, 2.586, 21.485], [8.736, 7.84, 21.49], [6.986, 8.954, 21.781], [8.735, 10.367, 21.3], [5.305, 5.133, 19.095], [5.235, 7.84, 21.489], [1.735, 10.368, 21.298], [8.735, 6.362, 22.872], [8.734, 1.12, 22.881], [1.736, 6.363, 22.872], [0.049, 9.152, 19.704], [8.672, 5.202, 19.026], [-0.014, 2.263, 23.297], [8.772, 10.039, 19.162], [5.235, 1.116, 22.879], [-0.199, 6.385, 19.085], [1.42, 4.297, 15.383], [6.547, 7.741, 15.67], [-0.32, 0.871, 18.566], [2.092, 1.79, 18.415], [8.745, 3.422, 17.708], [6.932, 3.845, 19.629], [8.735, 2.588, 21.487], [3.49, 10.319, 23.254], [3.252, 1.666, 13.415], [3.487, 5.067, 23.242], [5.465, 9.346, 17.588], [1.29, 4.434, 17.443], [6.948, 1.385, 16.314], [3.517, 8.355, 17.492], [8.737, 5.115, 21.285], [5.234, 2.588, 21.486], [6.984, 3.702, 21.768], [1.736, 7.841, 21.49], [3.441, 4.389, 19.529], [3.659, 2.439, 17.229], [1.736, 1.118, 22.88], [4.99, 1.741, 18.626], [-0.014, 7.507, 23.301], [2.207, 6.899, 17.983], [8.584, 8.944, 17.518], [4.519, 5.833, 15.378], [3.755, 8.515, 15.578], [1.225, 6.803, 12.681], [7.325, 0.977, 19.112], [8.887, 1.857, 15.018], [2.08, 10.321, 14.831], [5.807, 10.065, 15.373], [1.83, 9.492, 12.354], [1.206, 2.275, 12.273], [-0.103, 7.45, 16.822], [3.274, 3.678, 15.717], [8.375, 6.262, 17.315], [1.712, 9.458, 17.349], [7.458, 7.39, 13.476], [-0.16, 8.59, 14.61]]}, "notes_on_the_results": {"known_limit": "Where our DFT code holds a lanthanide's 4f shell in the core, it uses pslibrary's PAW files with an added f projector. That projector was set by agreement with VASP, so a repeat in VASP isn't wholly independent. "}, "run_times": ["melt and quench of 2 cells with the learned potential PET-MAD, 64 runs (161 atoms): 2,069 to 5,123 s each on 4 vCPUs (AMD EPYC, Intel Xeon).", "r²SCAN relaxation in our DFT code, 127 runs (161 atoms): 134 to 1,292 s each on 16 vCPUs (AMD EPYC, Intel Xeon).", "HSE06 single point in our DFT code, 4 runs (161 atoms): 418 to 782 s each on 16 vCPUs (AMD EPYC, Intel Xeon)."]}